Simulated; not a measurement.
{"formula": "HfS2", "space_group": "P-3m1", "property": "thermal expansion", "method": {"name": "the quasi-harmonic approximation to first order (Grüneisen's relation), by finite displacements in r²SCAN+rVV10", "program": "The DFT code for the forces and stresses, with our own scripts for the phonons and their sums", "known_error": "In our test of r²SCAN+rVV10 on four simple layered crystals, none of them a halide, a metal or a magnet, the mean coefficient was up to 15% from the measured one, and an axis's up to a third."}, "notes": ["The phonons are frozen waves at the 13 distinct wavevectors of a superlattice 14.5 Å across, in supercells of up to 12 atoms, with the crystal pulled and pushed by up to 0.8%. The modes that bend and part the layers lie in a small part of the zone, so our own scripts interpolate the force constants to a dense mesh, leaving out the long-range field of any polar mode.", "The modes and the stiffness are kept as at 0 K, so above 300 K a real crystal's coefficient usually rises further than these do.", "The full quasi-harmonic approximation, which lets the crystal soften as it swells, tends to overshoot in insulators. Here the full approximation takes each frequency as a straight line in the strain. In our test on seven cubic crystals, a fifth to a third of its rise over the first-order value came from that simplification.", "The listed modes are at the volume of 0 K, and their Grüneisen parameters are for pressure from all sides. A single mode's is less sure than a group's, above all at a low frequency.", "Left out are defects, melting and other changes of phase, and any anharmonicity beyond the modes' shift with strain.", "A mean coefficient is over the directions, and at one temperature unless a range is named. The bulk moduli are Reuss's bound. Those at 0 and 300 K are the static lattice's at those temperatures' volumes, so they have only the softening that comes from swelling. The modes are grouped by frequency, and their Grüneisen parameters are weighted by heat capacity. Those, the thermal pressures and any compliances are at the volume of 0 K with zero-point motion, and the mean coefficient is the thermal pressure over three times the modulus there.", "Wavevectors q are in the reciprocal axes of the conventional cell.", "The values leave out spin–orbit coupling.", "The remaining notes are on the crystal's structure and ground state.", "The gap in r²SCAN+rVV10 is typically 20 to 30% too narrow, by our tests."], "caution": "Some of these results are doubtful; see the notes after them.", "values": {"mean_linear_expansion_at_300_K_1e-6_per_K": 12.1, "expansion_by_axis_at_300_K_1e-6_per_K": {"a": 8.8, "b": 8.8, "c": 18.8}, "thermal_pressure_by_axis_at_300_K_MPa_per_K": {"a": 1.7, "b": 1.7, "c": 0.8}, "compliances_at_0_K_per_TPa": {"S11 + S12": 5.69, "S13": -1.28, "S33": 29.0}, "mean_linear_expansion_by_temperature_1e-6_per_K": {"100 K": 8.4, "200 K": 11.2, "300 K": 12.1, "400 K": 12.5, "500 K": 12.7, "700 K": 12.8, "1000 K": null, "1300 K": null}, "mean_linear_expansion_from_300_to_1000_K_1e-6_per_K": null, "fully_quasi_harmonic_expansion_at_300_K_1e-6_per_K": 13.5, "mean_gruneisen_parameter_at_300_K": 0.62, "mean_frequency_by_third_of_the_modes_cm-1": {"lowest": 87, "middle": 241, "highest": 311}, "gruneisen_parameter_by_third_of_the_modes": {"lowest": 1.0, "middle": 0.4, "highest": 0.4}, "part_of_mean_expansion_by_third_of_the_modes_1e-6_per_K": {"lowest": 6.9, "middle": 2.9, "highest": 2.4}, "thermal_pressure_at_300_K_MPa_per_K": 1.0, "zero_point_swelling_percent_of_volume": 0.44, "volume_at_300_K_Å3_per_atom": 22.65, "density_at_300_K_g_per_cm3": 5.93, "static_bulk_modulus_GPa": 29, "bulk_modulus_at_0_K_GPa": 28, "bulk_modulus_at_300_K_GPa": 26, "heat_capacity_at_constant_pressure_at_300_K_J_per_K_mol_atoms": 22.7, "specific_heat_at_300_K_J_per_g_K": 0.281, "calculated_wavevectors": [{"at": "Γ", "modes_as_cm-1_and_gruneisen_parameter": [[157, 0.7], [157, 0.7], [264, 0.33], [264, 0.33], [309, 0.21], [334, 0.57]]}, {"at": "q = (0, 0, 1/4)", "modes_as_cm-1_and_gruneisen_parameter": [[16, 6.3], [16, 6.3], [31, 7.4], [160, 0.8], [160, 0.8], [263, 0.28], [263, 0.28], [327, 0.28], [333, 0.52]]}, {"at": "A", "modes_as_cm-1_and_gruneisen_parameter": [[23, 6.2], [23, 6.2], [45, 7.4], [162, 0.9], [162, 0.9], [262, 0.22], [262, 0.22], [326, 0.25], [333, 0.48]]}, {"at": "q = (1/4, 0, 0)", "modes_as_cm-1_and_gruneisen_parameter": [[44, 1.7], [64, 0.5], [115, 0.4], [193, 0.5], [255, 0.48], [257, 0.34], [297, 0.29], [322, 0.56], [327, 0.21]]}, {"at": "q = (1/4, 0, 1/4)", "modes_as_cm-1_and_gruneisen_parameter": [[49, 2.6], [65, 0.8], [114, 0.4], [196, 0.64], [255, 0.26], [258, 0.5], [293, 0.24], [321, 0.53], [326, 0.22]]}, {"at": "q = (1/4, 0, 1/2)", "modes_as_cm-1_and_gruneisen_parameter": [[50, 2.9], [65, 0.7], [111, 0.2], [196, 0.59], [256, 0.31], [257, 0.42], [297, 0.25], [314, 0.47], [325, 0.32]]}, {"at": "q = (0, 1/4, 1/4)", "modes_as_cm-1_and_gruneisen_parameter": [[45, 2.0], [64, 0.5], [112, 0.3], [193, 0.47], [254, 0.38], [258, 0.38], [305, 0.38], [311, 0.34], [326, 0.39]]}, {"at": "M", "modes_as_cm-1_and_gruneisen_parameter": [[59, 1.0], [82, 0.8], [153, 0.6], [217, 0.41], [251, 0.31], [266, 0.44], [285, 0.56], [311, 0.53], [337, 0.21]]}, {"at": "q = (1/2, 0, 1/4)", "modes_as_cm-1_and_gruneisen_parameter": [[59, 0.9], [82, 0.8], [152, 0.5], [216, 0.33], [252, 0.39], [263, 0.39], [286, 0.58], [309, 0.49], [338, 0.27]]}, {"at": "L", "modes_as_cm-1_and_gruneisen_parameter": [[58, 0.7], [82, 0.7], [150, 0.3], [214, 0.26], [253, 0.46], [261, 0.36], [286, 0.56], [308, 0.48], [339, 0.31]]}, {"at": "q = (1/4, 1/4, 0)", "modes_as_cm-1_and_gruneisen_parameter": [[57, 0.9], [107, 0.4], [146, 0.4], [244, 0.42], [252, 0.64], [261, 0.42], [300, 0.35], [307, 0.56], [328, 0.24]]}, {"at": "q = (1/4, 1/4, 1/4)", "modes_as_cm-1_and_gruneisen_parameter": [[57, 0.9], [108, 0.4], [145, 0.3], [245, 0.48], [250, 0.53], [259, 0.4], [301, 0.39], [306, 0.57], [328, 0.25]]}, {"at": "q = (1/4, 1/4, 1/2)", "modes_as_cm-1_and_gruneisen_parameter": [[57, 0.9], [109, 0.5], [144, 0.3], [246, 0.49], [249, 0.52], [257, 0.33], [302, 0.43], [306, 0.57], [328, 0.26]]}]}, "measured": ["Measured: bulk modulus 31.9 GPa.", "Measured: density 6.03 g/cm³ (hexagonal, theoretical density)."], "structure": {"cell": {"a": 3.63, "c": 5.88}, "sites": [["Hf", "1a", 0, 0, 0], ["S", "2d", "1/3", "2/3", 0.2445]], "relaxed_in": "r²SCAN+rVV10", "starting_structure": "a calculated one from the Materials Project"}, "ground_state": {"method": "r²SCAN+rVV10", "program": "dft", "energy_above_hull_meV_per_atom": 0, "magnetic_order": "none"}, "notes_on_the_results": {"notes": ["As a check, a set that samples the zone more coarsely (the 6 distinct wavevectors of a superlattice 10.9 Å across, in supercells of up to 18 atoms) gives a mean coefficient of 12.0 × 10⁻⁶/K and a mean Grüneisen parameter of 0.61. Along an axis the two sets' coefficients differ by up to 0.2 × 10⁻⁶/K.", "By 1000 K its length along an axis has changed by over 1.7%, beyond which this first-order theory isn't trusted. At face value, and if the crystal stays solid, its mean coefficients in 10⁻⁶/K are 12.9 at 1000 K, 12.9 at 1300 K and an average of 12.7 from 300 to 1000 K, none of which is counted as a result.", "In the coarser set of wavevectors, the Grüneisen parameters of the groups of modes differ by up to 0.02, and their mean frequencies by up to 1%.", "No mode at these wavevectors has a negative Grüneisen parameter.", "In DFT the crystal has no imaginary mode at the wavevectors that were calculated for these numbers, at the volume that it has at rest. It is stable throughout the zone in the learned potentials PET-OMAD and PET-OMat, on structures that the potentials relaxed and DFT didn't. But in the learned potential PET-MAD, which relaxes the structure in place of DFT, the crystal gives way to a deformation that keeps its symmetry. None of the distortions that DFT tried, frozen in with nothing relaxed, lowers its energy noticeably. If it has a very soft mode after all, so few wavevectors miss what that adds.", "A separate calculation of its harmonic spectrum, by frozen waves, found no imaginary mode at its own wavevectors.", "The remaining notes are on the crystal's structure and ground state.", "Only estimates put some other structures of this formula higher, so one may still be lower. They rest on stored DFT results in the DFT code's r²SCAN, shifted by a fit to the scale of the DFT code's r²SCAN+rVV10. Only the shift depends on structures that a learned potential relaxed."]}, "run_times": {"this_property": ["The learned potential PET-OMAD, relaxation, and quasi-harmonic phonons in supercells (3-atom unit cell): 64 s on 4 vCPUs (AMD EPYC).", "The learned potential PET-MAD, relaxation and elastic constants (3 atoms): 23 s on 4 vCPUs (AMD EPYC).", "The learned potential PET-OMat, relaxation, and quasi-harmonic phonons in supercells (3-atom unit cell): 69 s on 4 vCPUs (AMD EPYC).", "The learned potential PET-MAD, search for soft phonons and shears in small supercells, with nothing relaxed (3-atom unit cell, 19 irreducible q-points): 34 s on 4 vCPUs (AMD EPYC).", "The learned potential PET-OMat, search for soft phonons and shears in small supercells, with nothing relaxed (3-atom unit cell, 19 irreducible q-points): 27 s on 4 vCPUs (AMD EPYC).", "r²SCAN+rVV10 single point, 78 runs: from 4 s (3 atoms, 450 k-points) to 21 s (6 atoms, 200 k-points) on 4 vCPUs (AMD EPYC), summing to 17 min.", "r²SCAN+rVV10 single point, 162 runs: from 7 s (9 atoms, 225 k-points) to 22 s (18 atoms, 64 k-points) on 16 vCPUs (AMD EPYC), summing to 32 min.", "Together these used 9.9 vCPU-hours."]}}